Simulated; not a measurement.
{"formula": "C6H7NO6S2", "space_group": "P-1", "property": "effective masses", "method": {"name": "r²SCAN+rVV10 without spin–orbit coupling or phonons, as the bare bands' conductivity masses, averaged over each edge's carriers at 300 K", "program": "The DFT code and BoltzTraP2 26.3.1"}, "notes": ["A carrier's mass is the harmonic mean over directions.", "The distance to the next band is the least at one k-point, among the states within 0.1 eV of the edge.", "Values are capped at 50 mₑ. A heavier mass is only rough, and the interpolation's noise can make it far too light.", "Coordinates of k are in the reciprocal axes of the conventional cell.", "The remaining notes are on the crystal's structure and ground state.", "In a crystal of molecules, the gap in r²SCAN+rVV10 was typically 35 to 45% narrower than by G₀W₀ in our tests."], "caution": "Some of these results are doubtful; see the notes after them.", "values": {"electron_mass_mₑ": 5.2, "electron_masses_by_direction_mₑ": {"at 10° from the normal to the ac plane": 2.9, "at 15° from a": 6.2, "at 19° from [101]": 15}, "electron_density_of_states_mass_mₑ": 4.9, "effective_density_of_conduction_states_at_300_K_per_cm3": 2.7e+20, "conduction_bottom_at": "zone-boundary point k = (0.5, −0.5, 0)", "distance_to_the_next_conduction_band_eV": 0.11, "hole_mass_mₑ": 16, "hole_masses_by_direction_mₑ": {"at 8° from [111]": 7.2, "at 5° from [10−1]": 29, "at 15° from [1−11]": "over 50"}, "hole_density_of_states_mass_mₑ": 15, "effective_density_of_valence_states_at_300_K_per_cm3": 1.5e+21, "valence_top_at": "zone-boundary point k = (0, 0.5, 0)", "distance_to_the_next_valence_band_eV": 0.0}, "structure": {"cell": {"a": 7.128, "b": 8.116, "c": 8.27, "alpha": 93.73, "beta": 107.46, "gamma": 92.96}, "sites": [["C", "2i", 0.1737, 0.2807, 0.4203], ["C", "2i", 0.199, 0.3234, 0.5906], ["C", "2i", 0.206, 0.3982, 0.3138], ["C", "2i", 0.2556, 0.4884, 0.6512], ["C", "2i", 0.2625, 0.5622, 0.3733], ["C", "2i", 0.2854, 0.6059, 0.5443], ["H", "2i", 0.177, 0.231, 0.6732], ["H", "2i", 0.2915, 0.6523, 0.2912], ["H", "2i", 0.279, 0.5242, 0.7846], ["H", "2i", 0.2895, 0.7775, 0.0224], ["H", "2i", 0.3304, 0.7329, 0.5946], ["H", "2i", 0.4253, -0.0129, 0.1696], ["H", "2i", 0.5105, 0.7707, 0.0363], ["O", "2i", 0.0335, 0.6822, 0.9978], ["O", "2i", 0.1169, 0.928, 0.7678], ["O", "2i", 0.1842, 0.9521, 0.4066], ["O", "2i", 0.3216, 0.3705, 0.037], ["O", "2i", 0.4049, 0.1, 0.2192], ["O", "2i", 0.4216, 0.806, 0.0982], ["N", "2i", 0.2004, 0.1099, 0.149], ["S", "2i", 0.0925, 0.0828, 0.312], ["S", "2i", 0.1684, 0.3134, 0.1036]], "relaxed_in": "r²SCAN+rVV10", "starting_structure": "a measured one from the Crystallography Open Database"}, "ground_state": {"method": "r²SCAN+rVV10", "program": "dft", "energy_above_hull_meV_per_atom": 357, "magnetic_order": "none"}, "notes_on_the_results": {"notes": ["Holes, whose edge lies at the zone-boundary point k = (0, 0.5, 0): 7.21 mₑ at 8° from [111], 29.2 at 5° from [10−1] and 51 at 15° from [1−11], with a harmonic mean of 15.6. Their density-of-states mass, with all bands and valleys, is 15.0 mₑ. At the edge's own wavevector, the next band lies 0.20 eV lower. Among the states within 0.1 eV of the edge, that vertical distance falls to zero.", "HSE06 puts the valence top at zone-boundary point k = (−0.5, 0.5, 0.5), so the holes' masses may differ from these."], "on_the_method": {"known_error": "We have no test on crystals of molecules or on bands as narrow as its electrons' and holes', whose masses depend strongly on the functional, and whose real carriers often hop as small polarons."}}, "run_times": {"this_property": ["r²SCAN+rVV10 single point with band energies, 6 runs (44 atoms, 24 k-points): from 7 s (bands at 1 k-point) to 43 s (bands at 320 k-points) on 16 vCPUs (AMD EPYC), summing to 2.5 min.", "BoltzTraP2, band interpolation and Boltzmann transport (44 atoms, 8 bands, 412 irreducible k-points): 6 s on 4 vCPUs (AMD EPYC).", "Together these used 40 vCPU-minutes."]}}